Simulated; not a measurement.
{"material": "amorphous Si₀.₆B₀.₄O₁.₈ on monolayer WS₂", "family": "amorphous insulators on monolayer channels", "design": {"channel": "WS2", "host": "Si", "guest": "B", "share": 0.4, "nitrogen": 0}, "what": "one periodic stack of amorphous Si₀.₆B₀.₄O₁.₈ and monolayer WS₂, with two interfaces", "formula": "W12B20H8O94S24Si30", "method": "A stack is periodic, with one perfect trigonal prismatic sheet of 12 formula units between the two faces of a film of the insulator. The film was melted and quenched alone by the learned potential PET-MAD, with every mass set to 25 u, and four hydrogens on each face, which extra anions balance (two H₂O in an oxide). Restraints kept it within 21 Å, the anions apart, and each hydrogen on an anion near its face. That potential, with D3's dispersion, laid the sheet on the film and set the stack's height. Then r²SCAN+rVV10 relaxed its atoms for up to about eight steps at Γ, and r²SCAN at one other k-point lined up the sheet and the film's middle by the potentials at their atoms. The insulator's edges are medians over 6 cells of the glass alone, which PET-MAD quenched and r²SCAN relaxed. They are from PBE0 with 1/ε∞ of exact exchange, in one snapshot of PET-MAD's zero-point and 300 K vibrations. The sheet is cut from the 2H crystal, as r²SCAN+rVV10 relaxes that. Its edges are the free sheet's in HSE06, each moved as spin–orbit coupling moves r²SCAN's. The code is our DFT code, but for the crystal, the spin–orbit shifts and the glass's ε∞, which are VASP's.", "check_against_measurements": {"summary": "This method failed its check, against 20 barriers for holes by photoemission on MoS₂ and WS₂ of one or more layers. A change of insulator was 1.31 eV off (root mean square), where 0.5 was allowed and predicting no change gives 1.28. The values were 1.0 eV off, and the worst, one each of TiO₂ and ZnO, 2.5 eV. Three changes of channel on silica were 0.95 eV off, against 0.57. Six conduction edges by internal photoemission were from 0.4 eV too low to 1.4 eV too high. These figures are from before hydrogen was tethered to the anions in the melt. The channel's gap, which the barrier for electrons subtracts, is unchecked, as are the density, the permittivity and the bonds.", "properties": {}}, "caveats": ["The barriers rest on the dipoles of the film's faces, which the potential and the assumed amount of hydrogen set, and the standard errors leave that out. The potential feels no long-range field, and nothing keeps a film unpolarised. So a stack's barriers are for the film's middle, between faces whose own can differ by 2 eV. An insulator that is grown on a sheet may meet it quite differently, and its screening of the sheet's gap isn't included.", "A stack has a gap if r²SCAN gives it over 0.3 eV at its one k-point. The others are averaged in, and the mean is unsound if they are the majority.", "By our own rule, a cell is partly crystallised if its cations' strongest Bragg peak is over half a perfect crystal's. Glassy ones have 0.15 to 0.4 of it, and some lie between.", "The hybrid's gaps of these glasses can miss those of real films by about 2 eV either way. Silica's is 9.9 eV against a measured 8.9 (Afanas'ev and Stesmans, 2000).", "The quick quench leaves defects in some films, such as molecules of water, or silicon with under four anions."], "against_photoemission": "This very pair wasn't compared. In the check's SiO₂ on monolayer WS₂, the barrier for holes is 0.97 eV above one group's measured value. In the check's SiO₂ on multilayer WS₂, the insulator's conduction edge over the channel's valence edge is 0.59 eV above one group's measured value, and the barrier for holes is 0.85 eV above one group's measured value. This design may miss by another amount.", "this_stack": {"electron_barrier_ev": 3.139, "hole_barrier_ev": 5.165, "r2scan_gap_at_one_k_point_ev": 2.496}, "mean_of_all_stacks": {"electron_barrier_ev": 3.089, "hole_barrier_ev": 5.216, "percent_with_a_gap": 93.75}, "partly_crystallised": false, "strongest_bragg_peak_of_the_cations": 0.214, "closest_pair_across_without_hydrogen": {"atoms": "S–O", "angstrom": 3.07}, "hydrogens_on_no_anion": 0, "oxygens_with_two_or_more_hydrogens": 1, "silicons_with_under_four_anions": 0, "quench_ps": 13.8, "structure_from_learned_potential": {"lattice_angstrom": [[10.97, 0.0, 0.0], [-5.485, 9.5, 0.0], [0.0, 0.0, 28.278]], "sites_fractional": [["W", 0.1883, 0.6741, 0.0599], ["S", 0.8557, 0.3406, 0.0055], ["S", 0.8549, 0.3407, 0.1159], ["W", 0.3549, 0.0074, 0.06], ["S", 0.0204, 0.6736, 0.005], ["S", 0.0222, 0.674, 0.1156], ["W", 0.189, 0.1742, 0.0606], ["S", 0.8549, 0.8407, 0.0059], ["S", 0.8558, 0.8414, 0.1162], ["W", 0.3544, 0.5063, 0.06], ["S", 0.0226, 0.1739, 0.0056], ["S", 0.0223, 0.1744, 0.116], ["W", 0.5219, 0.8422, 0.0599], ["S", 0.1883, 0.5069, 0.0049], ["S", 0.1892, 0.5086, 0.1154], ["W", 0.5213, 0.3408, 0.0607], ["S", 0.1878, 0.0074, 0.0049], ["S", 0.1891, 0.0076, 0.1158], ["W", 0.6901, 0.6738, 0.0612], ["S", 0.3554, 0.3405, 0.005], ["S", 0.3552, 0.3418, 0.1158], ["W", 0.856, 0.0077, 0.0608], ["S", 0.5246, 0.6745, 0.006], ["S", 0.5215, 0.6757, 0.1142], ["W", 0.6887, 0.1741, 0.0604], ["S", 0.3553, 0.8406, 0.0044], ["S", 0.3548, 0.8407, 0.115], ["W", 0.8548, 0.5071, 0.0607], ["S", 0.5226, 0.1749, 0.005], ["S", 0.5216, 0.1736, 0.1155], ["W", 0.022, 0.8409, 0.0607], ["S", 0.6883, 0.5072, 0.0058], ["S", 0.6884, 0.5071, 0.1164], ["W", 0.0222, 0.3405, 0.0606], ["S", 0.69, 0.0079, 0.0051], ["S", 0.688, 0.0075, 0.1155], ["O", 0.1788, 0.6202, 0.4555], ["Si", 0.6296, 0.6168, 0.6364], ["Si", 0.281, 0.2414, 0.8519], ["Si", 0.2011, 0.2891, 0.4609], ["O", 0.7333, 0.5598, 0.7811], ["O", 0.3355, 0.8258, 0.4151], ["O", 0.6766, 0.9517, 0.7118], ["O", 0.8901, 0.1093, 0.4154], ["B", 0.9405, 0.3562, 0.278], ["O", 0.7553, 0.9518, 0.5781], ["B", 0.735, 0.0878, 0.7257], ["Si", 0.9863, 0.0675, 0.8752], ["O", 0.7479, 0.8127, 0.8143], ["O", 0.4259, 0.8506, 0.8686], ["Si", 0.1566, 0.8652, 0.296], ["O", 0.0316, 0.1669, 0.5908], ["O", 0.7878, 0.8564, 0.3023], ["O", 0.0724, 0.1157, 0.7325], ["O", 0.2096, 0.4397, 0.5952], ["O", 0.6952, 0.1269, 0.3682], ["O", 0.7407, 0.1414, 0.7715], ["O", 0.4828, 0.5713, 0.2145], ["Si", 0.1389, 0.7789, 0.8574], ["B", 0.6451, 0.2166, 0.5625], ["O", 0.5941, 0.6801, 0.7441], ["Si", 0.9045, 0.0687, 0.5546], ["Si", 0.1885, 0.2905, 0.5743], ["Si", 0.3791, 0.1399, 0.3364], ["Si", 0.6604, 0.6554, 0.7909], ["O", 0.0339, 0.9294, 0.6665], ["O", 0.4188, 0.6337, 0.909], ["O", 0.0553, 0.7323, 0.6206], ["O", 0.5738, 0.8852, 0.8042], ["O", 0.7544, 0.322, 0.5403], ["O", 0.912, 0.1473, 0.9016], ["Si", 0.4177, 0.4064, 0.3856], ["Si", 0.1207, 0.7755, 0.7493], ["B", 0.3138, 0.7186, 0.4445], ["Si", 0.4121, 0.5345, 0.863], ["O", 0.6223, 0.9304, 0.4357], ["O", 0.9746, 0.4352, 0.487], ["O", 0.3565, 0.349, 0.438], ["O", 0.1763, 0.679, 0.8911], ["O", 0.2016, 0.7702, 0.264], ["O", 0.7634, 0.669, 0.9041], ["B", 0.3811, 0.8192, 0.587], ["O", 0.1063, 0.1323, 0.4387], ["O", 0.3654, 0.2777, 0.3476], ["B", 0.3583, 0.0448, 0.8383], ["O", 0.7401, 0.2071, 0.4554], ["O", 0.271, 0.0337, 0.2959], ["O", 0.5266, 0.4493, 0.6502], ["O", 0.298, 0.1739, 0.6836], ["O", 0.4261, 0.9412, 0.6148], ["O", 0.7787, 0.6884, 0.23], ["O", 0.8211, 0.2076, 0.6983], ["B", 0.6814, 0.8846, 0.8292], ["O", 0.1485, 0.8084, 0.3494], ["B", 0.1431, 0.7829, 0.5818], ["O", 0.5387, 0.1946, 0.3185], ["O", 0.5616, 0.0775, 0.5461], ["O", 0.1522, 0.1447, 0.8866], ["O", 0.8583, 0.6447, 0.4083], ["O", 0.2376, 0.596, 0.3237], ["O", 0.0156, 0.4984, 0.2682], ["O", 0.7818, 0.614, 0.3192], ["O", 0.5432, 0.5689, 0.8304], ["Si", 0.2352, 0.8845, 0.3971], ["B", 0.4857, 0.9214, 0.8277], ["O", 0.1788, 0.9427, 0.7402], ["O", 0.9007, 0.822, 0.5851], ["O", 0.1365, 0.3875, 0.4465], ["O", 0.4105, 0.7557, 0.7162], ["B", 0.3351, 0.5544, 0.3295], ["O", 0.4214, 0.5631, 0.2925], ["B", 0.2451, 0.4808, 0.6415], ["O", 0.0169, 0.3124, 0.7675], ["O", 0.5872, 0.5005, 0.3867], ["O", 0.244, 0.7464, 0.5748], ["O", 0.0081, 0.2816, 0.2713], ["O", 0.8823, 0.1763, 0.5221], ["Si", 0.7444, 0.5393, 0.3705], ["O", 0.9703, 0.0839, 0.8185], ["Si", 0.5683, 0.7828, 0.7096], ["B", 0.2817, 0.6855, 0.6955], ["O", 0.1791, 0.7091, 0.7116], ["O", 0.2783, 0.4025, 0.6717], ["Si", 0.8667, 0.295, 0.7498], ["O", 0.5807, 0.7219, 0.6592], ["O", 0.9506, 0.6855, 0.7443], ["O", 0.4729, 0.7791, 0.5728], ["O", 0.9102, 0.9056, 0.4198], ["O", 0.3662, 0.3818, 0.8831], ["O", 0.8547, 0.4356, 0.7569], ["O", 0.7503, 0.3946, 0.3685], ["O", 0.2479, 0.5985, 0.6573], ["B", 0.5648, 0.8217, 0.4673], ["O", 0.426, 0.7175, 0.4649], ["Si", 0.6978, 0.2528, 0.3374], ["Si", 0.9827, 0.8605, 0.5354], ["O", 0.7966, 0.4218, 0.9033], ["O", 0.9779, 0.7302, 0.8701], ["B", 0.8917, 0.7745, 0.889], ["B", 0.8459, 0.5581, 0.7603], ["B", 0.5151, 0.0624, 0.5935], ["B", 0.099, 0.4801, 0.4636], ["Si", 0.7342, 0.0891, 0.4193], ["Si", 0.9451, 0.7863, 0.6351], ["O", 0.2264, 0.2795, 0.8034], ["O", 0.2436, 0.9463, 0.8637], ["Si", 0.0705, 0.2003, 0.7791], ["Si", 0.6252, 0.798, 0.5601], ["O", 0.6889, 0.1418, 0.8942], ["O", 0.625, 0.6576, 0.5806], ["O", 0.7179, 0.9494, 0.8721], ["O", 0.3021, 0.573, 0.8358], ["Si", 0.9471, 0.787, 0.438], ["Si", 0.1816, 0.6151, 0.272], ["O", 0.9755, 0.9995, 0.5207], ["B", 0.9686, 0.048, 0.4256], ["O", 0.3507, 0.5048, 0.3713], ["Si", 0.8397, 0.2856, 0.5002], ["O", 0.1317, 0.868, 0.5481], ["O", 0.2099, 0.2917, 0.518], ["Si", 0.1484, 0.0426, 0.7041], ["O", 0.3814, 0.1785, 0.8376], ["Si", 0.8352, 0.7459, 0.2828], ["O", 0.2822, 0.595, 0.2334], ["O", 0.5908, 0.2029, 0.6085], ["Si", 0.3244, 0.6859, 0.8782], ["O", 0.791, 0.6659, 0.6551], ["O", 0.1165, 0.8556, 0.4358], ["B", 0.3927, 0.5767, 0.2463], ["Si", 0.36, 0.3211, 0.6525], ["O", 0.6434, 0.8088, 0.5027], ["O", 0.9311, 0.9111, 0.8951], ["O", 0.4493, 0.0167, 0.813], ["B", 0.7709, 0.0844, 0.8899], ["O", 0.1554, 0.7469, 0.8026], ["O", 0.9068, 0.7491, 0.4933], ["O", 0.0054, 0.8372, 0.279], ["O", 0.3092, 0.2671, 0.5988], ["O", 0.3414, 0.0492, 0.3851], ["O", 0.8034, 0.2916, 0.2927], ["H", 0.6991, 0.8163, 0.3185], ["H", 0.952, 0.1836, 0.2795], ["H", 0.6776, 0.6415, 0.2253], ["H", 0.4689, 0.5922, 0.1823], ["H", 0.8948, 0.4923, 0.9024], ["H", 0.7347, 0.2434, 0.9004], ["H", 0.7068, 0.7057, 0.917], ["H", 0.7482, 0.4744, 0.8991]]}, "structure_after_r2scan": {"lattice_angstrom": [[10.97, 0.0, 0.0], [-5.485, 9.5, 0.0], [0.0, 0.0, 28.278]], "sites_fractional": [["W", 0.2446, 0.6224, 0.0591], ["S", 0.9114, 0.2905, 0.0039], ["S", 0.9114, 0.2893, 0.1149], ["W", 0.4117, 0.9572, 0.0595], ["S", 0.0775, 0.6229, 0.0041], ["S", 0.0788, 0.6228, 0.1151], ["W", 0.2451, 0.1233, 0.0594], ["S", 0.9134, 0.7905, 0.0046], ["S", 0.9122, 0.7903, 0.1153], ["W", 0.4116, 0.4564, 0.0587], ["S", 0.0784, 0.1229, 0.0039], ["S", 0.0783, 0.1234, 0.1149], ["W", 0.5789, 0.7901, 0.0586], ["S", 0.2441, 0.4558, 0.0034], ["S", 0.245, 0.4559, 0.1145], ["W", 0.5782, 0.2899, 0.0595], ["S", 0.245, 0.9565, 0.0039], ["S", 0.2455, 0.9573, 0.1152], ["W", 0.7463, 0.6234, 0.0595], ["S", 0.4116, 0.2891, 0.0036], ["S", 0.4115, 0.2907, 0.1148], ["W", 0.9118, 0.9567, 0.0595], ["S", 0.5802, 0.6233, 0.0035], ["S", 0.5793, 0.6232, 0.1139], ["W", 0.7447, 0.1232, 0.0592], ["S", 0.4111, 0.7907, 0.0038], ["S", 0.4119, 0.7893, 0.1143], ["W", 0.9115, 0.4563, 0.0597], ["S", 0.5777, 0.1233, 0.0039], ["S", 0.5786, 0.1235, 0.1149], ["W", 0.0791, 0.7902, 0.0598], ["S", 0.7451, 0.4563, 0.0041], ["S", 0.745, 0.4565, 0.1151], ["W", 0.078, 0.2897, 0.0592], ["S", 0.7457, 0.9571, 0.0034], ["S", 0.7444, 0.9561, 0.1146], ["O", 0.1422, 0.6334, 0.4585], ["Si", 0.6211, 0.6241, 0.6337], ["Si", 0.2919, 0.2462, 0.8513], ["Si", 0.1656, 0.3033, 0.4597], ["O", 0.7426, 0.5671, 0.7807], ["O", 0.2959, 0.8382, 0.4168], ["O", 0.6832, 0.9606, 0.7112], ["O", 0.8504, 0.1209, 0.4146], ["B", 0.9016, 0.371, 0.2828], ["O", 0.7353, 0.9596, 0.577], ["B", 0.7437, 0.0961, 0.7261], ["Si", 0.998, 0.0675, 0.8763], ["O", 0.7583, 0.8161, 0.8164], ["O", 0.4423, 0.8625, 0.8684], ["Si", 0.1113, 0.8794, 0.2972], ["O", 0.0101, 0.1798, 0.5902], ["O", 0.7431, 0.8685, 0.3221], ["O", 0.0693, 0.1226, 0.7321], ["O", 0.1963, 0.4524, 0.5942], ["O", 0.6526, 0.1415, 0.3714], ["O", 0.7479, 0.1472, 0.7721], ["O", 0.4464, 0.6302, 0.2086], ["Si", 0.1566, 0.7933, 0.8539], ["B", 0.6121, 0.2147, 0.5666], ["O", 0.6068, 0.6917, 0.7444], ["Si", 0.8836, 0.0797, 0.554], ["Si", 0.1673, 0.301, 0.573], ["Si", 0.3388, 0.1512, 0.3364], ["Si", 0.6691, 0.6615, 0.7914], ["O", 0.0256, 0.9325, 0.6673], ["O", 0.4302, 0.6424, 0.9087], ["O", 0.0426, 0.7405, 0.6161], ["O", 0.5888, 0.8926, 0.8044], ["O", 0.7231, 0.3225, 0.546], ["O", 0.9316, 0.1541, 0.9028], ["Si", 0.3773, 0.4215, 0.3822], ["Si", 0.1304, 0.7892, 0.7474], ["B", 0.2764, 0.7334, 0.447], ["Si", 0.4201, 0.541, 0.8631], ["O", 0.5849, 0.9461, 0.4385], ["O", 0.9408, 0.4475, 0.4918], ["O", 0.3182, 0.3667, 0.435], ["O", 0.1902, 0.6924, 0.8885], ["O", 0.1477, 0.783, 0.263], ["O", 0.7865, 0.6615, 0.9027], ["B", 0.3573, 0.8181, 0.587], ["O", 0.0685, 0.1466, 0.4376], ["O", 0.3247, 0.2891, 0.3461], ["B", 0.3792, 0.0595, 0.8373], ["O", 0.7077, 0.221, 0.4588], ["O", 0.2302, 0.0463, 0.2963], ["O", 0.5139, 0.4556, 0.6455], ["O", 0.2889, 0.1817, 0.6802], ["O", 0.395, 0.9354, 0.6171], ["O", 0.728, 0.7516, 0.2382], ["O", 0.8316, 0.2176, 0.6994], ["B", 0.6957, 0.8929, 0.8301], ["O", 0.1109, 0.8205, 0.3499], ["B", 0.1245, 0.789, 0.576], ["O", 0.4979, 0.2044, 0.3189], ["O", 0.5351, 0.0754, 0.5499], ["O", 0.1649, 0.1396, 0.8848], ["O", 0.8163, 0.6584, 0.4075], ["O", 0.1985, 0.6144, 0.3207], ["O", 0.9665, 0.5103, 0.2696], ["O", 0.7442, 0.626, 0.3178], ["O", 0.5497, 0.5713, 0.8299], ["Si", 0.1969, 0.897, 0.3975], ["B", 0.5037, 0.9334, 0.8276], ["O", 0.1806, 0.955, 0.739], ["O", 0.8919, 0.8431, 0.5861], ["O", 0.0967, 0.3996, 0.4481], ["O", 0.4163, 0.7635, 0.7185], ["B", 0.2888, 0.5625, 0.3238], ["O", 0.3618, 0.5591, 0.2846], ["B", 0.2421, 0.4961, 0.6396], ["O", 0.0224, 0.3174, 0.771], ["O", 0.5466, 0.5152, 0.3843], ["O", 0.2271, 0.7549, 0.5681], ["O", 0.9816, 0.3074, 0.283], ["O", 0.8569, 0.1851, 0.5217], ["Si", 0.7037, 0.5521, 0.3691], ["O", 0.9787, 0.0843, 0.8195], ["Si", 0.5743, 0.7915, 0.7107], ["B", 0.2932, 0.7045, 0.694], ["O", 0.1919, 0.7335, 0.7071], ["O", 0.2693, 0.4126, 0.6695], ["Si", 0.8746, 0.3016, 0.7516], ["O", 0.579, 0.73, 0.6594], ["O", 0.9605, 0.6919, 0.7442], ["O", 0.4533, 0.7807, 0.5761], ["O", 0.8713, 0.9185, 0.4195], ["O", 0.3671, 0.3868, 0.883], ["O", 0.8643, 0.4428, 0.7579], ["O", 0.7093, 0.4075, 0.3686], ["O", 0.263, 0.6225, 0.6544], ["B", 0.5292, 0.835, 0.469], ["O", 0.3893, 0.7333, 0.4677], ["Si", 0.6562, 0.2639, 0.3384], ["Si", 0.9601, 0.8714, 0.5342], ["O", 0.8642, 0.4411, 0.8935], ["O", 0.9966, 0.7522, 0.8626], ["B", 0.9059, 0.7792, 0.8876], ["B", 0.8559, 0.5653, 0.7609], ["B", 0.4815, 0.0584, 0.5963], ["B", 0.0628, 0.4934, 0.4666], ["Si", 0.6959, 0.1034, 0.4212], ["Si", 0.9355, 0.7947, 0.6338], ["O", 0.2335, 0.2811, 0.8029], ["O", 0.2637, 0.9593, 0.8615], ["Si", 0.0752, 0.2037, 0.7806], ["Si", 0.6046, 0.8056, 0.5595], ["O", 0.7149, 0.1605, 0.895], ["O", 0.6137, 0.6683, 0.5786], ["O", 0.7332, 0.9623, 0.872], ["O", 0.315, 0.5848, 0.8351], ["Si", 0.9073, 0.7982, 0.4379], ["Si", 0.132, 0.6296, 0.2707], ["O", 0.9561, 0.0126, 0.5199], ["B", 0.9308, 0.0622, 0.4253], ["O", 0.3098, 0.5173, 0.3659], ["Si", 0.8087, 0.2943, 0.5037], ["O", 0.1072, 0.8707, 0.5424], ["O", 0.1828, 0.3032, 0.5165], ["Si", 0.1438, 0.0498, 0.7031], ["O", 0.4001, 0.1928, 0.8367], ["Si", 0.7907, 0.7746, 0.2907], ["O", 0.2275, 0.6123, 0.2296], ["O", 0.5492, 0.1988, 0.6113], ["Si", 0.339, 0.6981, 0.8777], ["O", 0.7819, 0.6685, 0.6518], ["O", 0.0766, 0.8685, 0.4358], ["B", 0.3422, 0.5994, 0.2406], ["Si", 0.3472, 0.3283, 0.6493], ["O", 0.612, 0.8185, 0.5021], ["O", 0.9337, 0.911, 0.8979], ["O", 0.4722, 0.0323, 0.8128], ["B", 0.7912, 0.0969, 0.8906], ["O", 0.1761, 0.7626, 0.7992], ["O", 0.8693, 0.7594, 0.4934], ["O", 0.9611, 0.8607, 0.2844], ["O", 0.2874, 0.2737, 0.5961], ["O", 0.3015, 0.062, 0.3855], ["O", 0.7617, 0.2985, 0.2943], ["H", 0.7692, 0.882, 0.3551], ["H", 0.9294, 0.2095, 0.2917], ["H", 0.6279, 0.7022, 0.2315], ["H", 0.4382, 0.6776, 0.181], ["H", 0.9615, 0.4979, 0.9028], ["H", 0.7704, 0.263, 0.9002], ["H", 0.7261, 0.6817, 0.9221], ["H", 0.8231, 0.5006, 0.8981]]}, "definitions": "The barrier for holes is the channel's valence edge less the insulator's, and that for electrons is the insulator's conduction edge less the channel's. By our own rule, the glass's valence edge passes over one filled level for every 20 anions, which in oxides usually puts it 0.2 to 0.7 eV under the highest, and with nitrogen can put it further. Its conduction edge passes over up to as many empty levels that are spread over fewer than ten atoms.", "run_times": ["r²SCAN and HSE06 on the channel in our DFT code, 2 runs (3 to 12 atoms): 22 to 28 s each on 16 vCPUs (AMD EPYC, Intel Xeon).", "melt, quench and vibrations of the glass with PET-MAD, 6 runs (126 atoms): 2,717 to 3,313 s each on 4 vCPUs (AMD EPYC).", "r²SCAN relaxation of the glass in our DFT code, 6 runs (126 atoms): 132 to 753 s each on 16 vCPUs (AMD EPYC, Intel Xeon).", "levels of the glass in our DFT code, once with HSE06 and twice with dielectric-dependent PBE0, 6 runs (126 atoms): 256 to 640 s each on 16 vCPUs (AMD EPYC, Intel Xeon).", "melt and quench of the film with PET-MAD, 16 runs (152 atoms): 2,325 to 2,898 s each on 4 vCPUs (AMD EPYC).", "relaxation of the sheet on the film with PET-MAD and D3, 16 runs (188 atoms): 467 to 766 s each on 4 vCPUs (AMD EPYC).", "r²SCAN+rVV10 relaxation of the stack in our DFT code, 16 runs (188 atoms): 66 to 157 s each on 16 vCPUs (AMD EPYC, Intel Xeon)."]}